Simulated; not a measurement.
{"formula": "Cs3CoO3", "space_group": "Cmcm", "property": "altermagnetism and spin splitting", "method": {"name": "r²SCAN+U+rVV10 (U = 2.3 eV on Co)", "program": "dft", "known_error": "Its classing of a given order agreed with a second analysis for all 137 antiferromagnets in our tests, so it is as sure as the calculated order and structure."}, "notes": ["In the calculated order, spins are opposed in half of the Co–Co pairs at 5.74 Å and in half at 5.80 Å. The real crystal's pattern can be another.", "The remaining notes are on the crystal's structure and ground state.", "In our tests on oxides, the gap in r²SCAN with a U missed measured ones by 0.5 eV on average, and was about as often too wide as too narrow.", "r²SCAN+U+rVV10 can choose the wrong magnetic order, or give one to a crystal that really has none."], "structure": {"cell": {"a": 9.56, "b": 11.838, "c": 6.058}, "sites": [["Cs", "4c", 0, 0.1073, 0.25], ["Cs", "8g", 0.2002, 0.3871, 0.25], ["Co", "4c", 0, 0.7089, 0.25], ["O", "4c", 0, 0.8605, 0.25], ["O", "8g", 0.1653, 0.6424, 0.25]], "relaxed_in": "r²SCAN+U+rVV10 (U = 2.3 eV on Co)", "starting_structure": "a calculated one from the Alexandria database"}, "values": {"is_altermagnet": false, "largest_spin_moment_within_a_sphere_μB": 2.65}, "ground_state": {"method": "r²SCAN+U+rVV10", "program": "dft", "energy_above_hull_meV_per_atom": 0, "magnetic_order": "antiferromagnetic"}, "notes_on_the_results": {"notes": ["It isn't an altermagnet, since a translation takes one spin's atoms to the other's, which makes the two spins' bands the same at every k-point. None of the orders that were searched is one.", "The remaining notes are on the crystal's structure and ground state.", "The crystal's relaxation began in space group P2_1/m with 14 atoms in the primitive cell, and ended within 0.03 Å of the higher symmetry of space group Cmcm."]}}